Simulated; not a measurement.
{"formula": "BaSrCa2Rh", "space_group": "P4/mmm", "property": "plasma frequency and Fermi velocity", "method": {"name": "r²SCAN", "program": "The DFT code and BoltzTraP2 26.3.1", "known_error": "In our tests on 28 metals, its plasma frequencies missed the measured ones by 13% in the median and were mostly too high, most of all in the magnets Fe and FeSn, at 1.7 and 2.6 times the measured."}, "notes": ["BoltzTraP2 interpolated the bands from 270 irreducible k-points. The sums over the Fermi surface are at 300 K, without spin–orbit coupling. The plasma frequency is Drude's, unscreened. All electrons are taken to have one mean free path λ, which isn't calculated. Correlations that make electrons heavier are left out.", "These are the figures of the magnetic order that is given, and can change much with that order."], "caution": "The crystal's structure or ground state is in some doubt; see the notes after the results.", "structure": {"cell": {"a": 5.757, "c": 6.009}, "sites": [["Ba", "1a", 0, 0, 0], ["Sr", "1c", 0.5, 0.5, 0], ["Ca", "2e", 0, 0.5, 0.5], ["Rh", "1b", 0, 0, 0.5]], "relaxed_in": "r²SCAN", "starting_structure": "a calculated one from the Alexandria database"}, "values": {"plasma_frequency_eV": 2.69, "rms_fermi_velocity_1e5_m_per_s": 4.04, "resistivity_times_mean_free_path_1e-16_ohm_m2": 30.2, "spin_polarisation_of_current_percent": -8}, "ground_state": {"method": "r²SCAN", "program": "dft", "energy_above_hull_meV_per_atom": 78, "magnetic_order": "ferromagnetic", "kind_of_order_is_decided_in_this_method": false}, "notes_on_the_results": {"notes": ["The resistivity times λ is 29.8 × 10⁻¹⁶ Ω m² in the ab plane and 31.1 along c, with a harmonic mean of 30.2.", "The mean plasma frequency is 1.83 eV for the majority spin and 1.97 eV for the minority spin, which add in squares. In these sums the two spins have 0.33 and 0.35 states per eV and atom, with root-mean-square velocities of 3.94 and 4.15 × 10⁵ m/s. With one relaxation time, the current's spin polarisation is 8%, in favour of the minority spin.", "The remaining notes are on the crystal's structure and ground state.", "The magnetic order is undecided, since no order with opposed spins was tried. DFT often gives a metal weak moments that the real one lacks, so this one's may not be real."]}, "run_times": {"this_property": ["r²SCAN single point with band energies (5 atoms, 432 k-points, bands at 48 k-points, spin-polarised): 65 s on 4 vCPUs (Intel Xeon).", "r²SCAN single point with band energies, 4 runs (5 atoms, 432 k-points, spin-polarised): from 22 s to 39 s (both of those: bands at 320 k-points) on 16 vCPUs (Intel Xeon), summing to 2.0 min.", "BoltzTraP2, band interpolation and Boltzmann transport, 3 runs (5 atoms): from 3 s (7 bands, 112 irreducible k-points) to 4 s (7 bands, 48 irreducible k-points) on 4 vCPUs (AMD EPYC), summing to 10 s.", "Together these used 37 vCPU-minutes."]}}